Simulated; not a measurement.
{"material": "amorphous Zn₀.₆Si₀.₄O₁.₄ on GaN", "family": "amorphous insulators on GaN and silicon carbide", "design": {"channel": "GaN", "host": "Zn", "guest": "Si", "share": 0.4, "nitrogen": 0}, "what": "one periodic stack of amorphous Zn₀.₆Si₀.₄O₁.₄ and GaN(0001), with two interfaces", "formula": "Ga120Zn33H18N120O86Si22", "method": "Quenched from the melt with the learned potential PET-MAD, and partly relaxed in r²SCAN with the channel's inner planes held. The barriers use this stack's line-up, HSE06 edges for the channel, and dielectric-dependent PBE0 edges for the vibrating glass. The channel is two mirrored halves, whose backs are capped with hydrogen and face each other across a gap.", "check_against_measurements": {"summary": "Barriers for holes were compared with 18 photoemission values from three groups, mostly of simple oxides on GaN. A change of insulator within one group's values was 0.63 eV off, against 1.03 eV for predicting no change, but among the metal oxides alone it was hardly better than predicting no change. Barriers for electrons failed the same check (1.6 eV off, no better than no change), and oxynitrides, the interface's own dipole and the other properties are unchecked.", "properties": {"barrier for holes": {"bar": "missed, with an error in a change of 0.63 eV, where 0.5 was allowed and predicting no change gives 1.03", "least_change_taken_as_resolved": "0.65 eV"}}, "failed": {"barrier for electrons": "an error in a change of 1.63 eV, against a bar of 0.50 and 1.60 for predicting no change"}}, "known_limit": "Against 12 measured cases on GaN and SiC, ten of this method's conduction edges were within about 0.8 eV, as often high as low. MgO's was about 3 eV too low, and that of an oxide of Al and Ti 1.5 eV too high. So a change in the barrier for electrons between insulators was no better than predicting none.", "caveats": ["By our own rule, a cell is partly crystallised if its cations' strongest Bragg peak is over half a perfect crystal's. Glassy ones have 0.15 to 0.4 of it, and some lie between.", "The hybrid's gaps of these glasses can miss those of real films by about 2 eV either way. Silica's is 9.9 eV against a measured 8.9 (Afanas'ev and Stesmans, 2000), and MgO's barriers on GaN are 2.3 eV for holes and 0.1 for electrons, against a measured 1.2 and 2.8 (Supardan and colleagues, 2019)."], "against_photoemission": "This very pair wasn't compared. In the check's ZnO on GaN, the barrier for holes is 0.71 eV below one group's measured value. This design may miss by another amount.", "quench_ps": 14.1, "partly_crystallised": false, "strongest_bragg_peak_of_the_cations": 0.209, "barriers_ev": {"electrons": 1.903, "holes": 0.836}, "r2scan_gap_at_one_k_point_ev": 1.515, "largest_force_left_ev_angstrom": 0.077, "structure_from_learned_potential": {"lattice_angstrom": [[9.567, 5.524, 0.0], [-9.567, 5.524, 0.0], [0.0, 0.0, 48.126]], "sites_fractional": [["Ga", 0.998, 0.4976, 0.5837], ["Ga", 0.1636, 0.8329, 0.5849], ["Ga", 0.9997, 0.0011, 0.5821], ["Ga", 0.162, 0.3291, 0.5825], ["Ga", 0.3327, 0.6641, 0.583], ["Ga", 0.3304, 0.1683, 0.5833], ["Ga", 0.4982, 0.4972, 0.5819], ["Ga", 0.667, 0.8291, 0.5828], ["Ga", 0.5015, 0.9993, 0.5841], ["Ga", 0.6644, 0.3326, 0.5808], ["Ga", 0.8304, 0.6627, 0.581], ["Ga", 0.8292, 0.1631, 0.5823], ["N", 0.1653, 0.6675, 0.5705], ["N", 0.333, 0.9991, 0.5719], ["N", 0.1642, 0.1654, 0.5684], ["N", 0.3301, 0.4954, 0.5699], ["N", 0.5009, 0.833, 0.5704], ["N", 0.4957, 0.3303, 0.5686], ["N", 0.6644, 0.6637, 0.5684], ["N", 0.832, 0.9985, 0.5697], ["N", 0.6641, 0.1648, 0.5695], ["N", 0.8345, 0.4985, 0.5687], ["N", 0.9982, 0.8321, 0.5703], ["N", 0.996, 0.3301, 0.5699], ["Ga", 0.1663, 0.6669, 0.5297], ["Ga", 0.3333, 0.9998, 0.53], ["Ga", 0.1667, 0.1668, 0.5286], ["Ga", 0.3329, 0.4992, 0.5291], ["Ga", 0.5002, 0.8334, 0.5295], ["Ga", 0.4989, 0.3328, 0.5286], ["Ga", 0.6663, 0.6664, 0.5284], ["Ga", 0.8333, 0.9998, 0.529], ["Ga", 0.6661, 0.1661, 0.5289], ["Ga", 0.8342, 0.4998, 0.5286], ["Ga", 0.0004, 0.8333, 0.5292], ["Ga", 0.9996, 0.3332, 0.5292], ["N", 0.0, 0.5, 0.5157], ["N", 0.1667, 0.8333, 0.5157], ["N", 0.0, 0.0, 0.5157], ["N", 0.1667, 0.3333, 0.5157], ["N", 0.3333, 0.6667, 0.5157], ["N", 0.3333, 0.1667, 0.5157], ["N", 0.5, 0.5, 0.5157], ["N", 0.6667, 0.8333, 0.5157], ["N", 0.5, 0.0, 0.5157], ["N", 0.6667, 0.3333, 0.5157], ["N", 0.8333, 0.6667, 0.5157], ["N", 0.8333, 0.1667, 0.5157], ["Ga", 0.0, 0.5, 0.4751], ["Ga", 0.1667, 0.8333, 0.4751], ["Ga", 0.0, 0.0, 0.4751], ["Ga", 0.1667, 0.3333, 0.4751], ["Ga", 0.3333, 0.6667, 0.4751], ["Ga", 0.3333, 0.1667, 0.4751], ["Ga", 0.5, 0.5, 0.4751], ["Ga", 0.6667, 0.8333, 0.4751], ["Ga", 0.5, 0.0, 0.4751], ["Ga", 0.6667, 0.3333, 0.4751], ["Ga", 0.8333, 0.6667, 0.4751], ["Ga", 0.8333, 0.1667, 0.4751], ["N", 0.1667, 0.6667, 0.4618], ["N", 0.3333, 1.0, 0.4618], ["N", 0.1667, 0.1667, 0.4618], ["N", 0.3333, 0.5, 0.4618], ["N", 0.5, 0.8333, 0.4618], ["N", 0.5, 0.3333, 0.4618], ["N", 0.6667, 0.6667, 0.4618], ["N", 0.8333, 1.0, 0.4618], ["N", 0.6667, 0.1667, 0.4618], ["N", 0.8333, 0.5, 0.4618], ["N", 0.0, 0.8333, 0.4618], ["N", 1.0, 0.3333, 0.4618], ["Ga", 0.1667, 0.6667, 0.4211], ["Ga", 0.3333, 1.0, 0.4211], ["Ga", 0.1667, 0.1667, 0.4211], ["Ga", 0.3333, 0.5, 0.4211], ["Ga", 0.5, 0.8333, 0.4211], ["Ga", 0.5, 0.3333, 0.4211], ["Ga", 0.6667, 0.6667, 0.4211], ["Ga", 0.8333, 1.0, 0.4211], ["Ga", 0.6667, 0.1667, 0.4211], ["Ga", 0.8333, 0.5, 0.4211], ["Ga", 0.0, 0.8333, 0.4211], ["Ga", 1.0, 0.3333, 0.4211], ["N", 0.0, 0.5, 0.4078], ["N", 0.1667, 0.8333, 0.4078], ["N", 0.0, 0.0, 0.4078], ["N", 0.1667, 0.3333, 0.4078], ["N", 0.3333, 0.6667, 0.4078], ["N", 0.3333, 0.1667, 0.4078], ["N", 0.5, 0.5, 0.4078], ["N", 0.6667, 0.8333, 0.4078], ["N", 0.5, 0.0, 0.4078], ["N", 0.6667, 0.3333, 0.4078], ["N", 0.8333, 0.6667, 0.4078], ["N", 0.8333, 0.1667, 0.4078], ["Ga", 0.0, 0.5, 0.3671], ["Ga", 0.1667, 0.8333, 0.3671], ["Ga", 0.0, 0.0, 0.3671], ["Ga", 0.1667, 0.3333, 0.3671], ["Ga", 0.3333, 0.6667, 0.3671], ["Ga", 0.3333, 0.1667, 0.3671], ["Ga", 0.5, 0.5, 0.3671], ["Ga", 0.6667, 0.8333, 0.3671], ["Ga", 0.5, 0.0, 0.3671], ["Ga", 0.6667, 0.3333, 0.3671], ["Ga", 0.8333, 0.6667, 0.3671], ["Ga", 0.8333, 0.1667, 0.3671], ["N", 0.1667, 0.6667, 0.3538], ["N", 0.3333, 1.0, 0.3538], ["N", 0.1667, 0.1667, 0.3538], ["N", 0.3333, 0.5, 0.3538], ["N", 0.5, 0.8333, 0.3538], ["N", 0.5, 0.3333, 0.3538], ["N", 0.6667, 0.6667, 0.3538], ["N", 0.8333, 1.0, 0.3538], ["N", 0.6667, 0.1667, 0.3538], ["N", 0.8333, 0.5, 0.3538], ["N", 0.0, 0.8333, 0.3538], ["N", 1.0, 0.3333, 0.3538], ["H", 0.3333, 1.0, 0.3326], ["H", 0.1667, 0.1667, 0.3326], ["H", 0.3333, 0.5, 0.3326], ["H", 0.5, 0.8333, 0.3326], ["H", 0.6667, 0.6667, 0.3326], ["H", 0.6667, 0.1667, 0.3326], ["H", 0.8333, 0.5, 0.3326], ["H", 0.0, 0.8333, 0.3326], ["H", 1.0, 0.3333, 0.3326], ["Ga", 0.991, 0.4946, 0.0004], ["Ga", 0.1677, 0.8325, 0.0001], ["Ga", 0.0072, 0.0036, 0.0], ["Ga", 0.1764, 0.3358, 0.0027], ["Ga", 0.3364, 0.6686, 0.0005], ["Ga", 0.3371, 0.1628, 0.9997], ["Ga", 0.5068, 0.4991, 1.0], ["Ga", 0.6689, 0.838, 0.0004], ["Ga", 0.5011, 0.0008, 0.0011], ["Ga", 0.6701, 0.336, 0.9997], ["Ga", 0.8376, 0.671, 0.0009], ["Ga", 0.8448, 0.1706, 0.9996], ["N", 0.1638, 0.6607, 0.0119], ["N", 0.3363, 0.9976, 0.0145], ["N", 0.1738, 0.1679, 0.0142], ["N", 0.3416, 0.5051, 0.013], ["N", 0.4999, 0.8346, 0.0142], ["N", 0.4997, 0.3316, 0.014], ["N", 0.6685, 0.6707, 0.0127], ["N", 0.8381, 0.003, 0.0128], ["N", 0.6742, 0.167, 0.0112], ["N", 0.8307, 0.5026, 0.0147], ["N", 0.0047, 0.8375, 0.0136], ["N", 0.0061, 0.3348, 0.0135], ["Ga", 0.1662, 0.6659, 0.0535], ["Ga", 0.3336, 1.0, 0.0544], ["Ga", 0.168, 0.1662, 0.0543], ["Ga", 0.3352, 0.5011, 0.0541], ["Ga", 0.4999, 0.8336, 0.0544], ["Ga", 0.4993, 0.3327, 0.054], ["Ga", 0.6668, 0.667, 0.0537], ["Ga", 0.8343, 0.0006, 0.0538], ["Ga", 0.6678, 0.167, 0.0534], ["Ga", 0.8325, 0.5003, 0.0545], ["Ga", 0.0009, 0.8342, 0.054], ["Ga", 0.0005, 0.3335, 0.0543], ["N", 0.0, 0.5, 0.0673], ["N", 0.1667, 0.8333, 0.0673], ["N", 0.0, 0.0, 0.0673], ["N", 0.1667, 0.3333, 0.0673], ["N", 0.3333, 0.6667, 0.0673], ["N", 0.3333, 0.1667, 0.0673], ["N", 0.5, 0.5, 0.0673], ["N", 0.6667, 0.8333, 0.0673], ["N", 0.5, 0.0, 0.0673], ["N", 0.6667, 0.3333, 0.0673], ["N", 0.8333, 0.6667, 0.0673], ["N", 0.8333, 0.1667, 0.0673], ["Ga", 0.0, 0.5, 0.1079], ["Ga", 0.1667, 0.8333, 0.1079], ["Ga", 0.0, 0.0, 0.1079], ["Ga", 0.1667, 0.3333, 0.1079], ["Ga", 0.3333, 0.6667, 0.1079], ["Ga", 0.3333, 0.1667, 0.1079], ["Ga", 0.5, 0.5, 0.1079], ["Ga", 0.6667, 0.8333, 0.1079], ["Ga", 0.5, 0.0, 0.1079], ["Ga", 0.6667, 0.3333, 0.1079], ["Ga", 0.8333, 0.6667, 0.1079], ["Ga", 0.8333, 0.1667, 0.1079], ["N", 0.1667, 0.6667, 0.1212], ["N", 0.3333, 1.0, 0.1212], ["N", 0.1667, 0.1667, 0.1212], ["N", 0.3333, 0.5, 0.1212], ["N", 0.5, 0.8333, 0.1212], ["N", 0.5, 0.3333, 0.1212], ["N", 0.6667, 0.6667, 0.1212], ["N", 0.8333, 1.0, 0.1212], ["N", 0.6667, 0.1667, 0.1212], ["N", 0.8333, 0.5, 0.1212], ["N", 0.0, 0.8333, 0.1212], ["N", 1.0, 0.3333, 0.1212], ["Ga", 0.1667, 0.6667, 0.1619], ["Ga", 0.3333, 1.0, 0.1619], ["Ga", 0.1667, 0.1667, 0.1619], ["Ga", 0.3333, 0.5, 0.1619], ["Ga", 0.5, 0.8333, 0.1619], ["Ga", 0.5, 0.3333, 0.1619], ["Ga", 0.6667, 0.6667, 0.1619], ["Ga", 0.8333, 1.0, 0.1619], ["Ga", 0.6667, 0.1667, 0.1619], ["Ga", 0.8333, 0.5, 0.1619], ["Ga", 0.0, 0.8333, 0.1619], ["Ga", 1.0, 0.3333, 0.1619], ["N", 0.0, 0.5, 0.1752], ["N", 0.1667, 0.8333, 0.1752], ["N", 0.0, 0.0, 0.1752], ["N", 0.1667, 0.3333, 0.1752], ["N", 0.3333, 0.6667, 0.1752], ["N", 0.3333, 0.1667, 0.1752], ["N", 0.5, 0.5, 0.1752], ["N", 0.6667, 0.8333, 0.1752], ["N", 0.5, 0.0, 0.1752], ["N", 0.6667, 0.3333, 0.1752], ["N", 0.8333, 0.6667, 0.1752], ["N", 0.8333, 0.1667, 0.1752], ["Ga", 0.0, 0.5, 0.2159], ["Ga", 0.1667, 0.8333, 0.2159], ["Ga", 0.0, 0.0, 0.2159], ["Ga", 0.1667, 0.3333, 0.2159], ["Ga", 0.3333, 0.6667, 0.2159], ["Ga", 0.3333, 0.1667, 0.2159], ["Ga", 0.5, 0.5, 0.2159], ["Ga", 0.6667, 0.8333, 0.2159], ["Ga", 0.5, 0.0, 0.2159], ["Ga", 0.6667, 0.3333, 0.2159], ["Ga", 0.8333, 0.6667, 0.2159], ["Ga", 0.8333, 0.1667, 0.2159], ["N", 0.1667, 0.6667, 0.2292], ["N", 0.3333, 1.0, 0.2292], ["N", 0.1667, 0.1667, 0.2292], ["N", 0.3333, 0.5, 0.2292], ["N", 0.5, 0.8333, 0.2292], ["N", 0.5, 0.3333, 0.2292], ["N", 0.6667, 0.6667, 0.2292], ["N", 0.8333, 1.0, 0.2292], ["N", 0.6667, 0.1667, 0.2292], ["N", 0.8333, 0.5, 0.2292], ["N", 0.0, 0.8333, 0.2292], ["N", 1.0, 0.3333, 0.2292], ["H", 0.3333, 1.0, 0.2504], ["H", 0.1667, 0.1667, 0.2504], ["H", 0.3333, 0.5, 0.2504], ["H", 0.5, 0.8333, 0.2504], ["H", 0.6667, 0.6667, 0.2504], ["H", 0.6667, 0.1667, 0.2504], ["H", 0.8333, 0.5, 0.2504], ["H", 0.0, 0.8333, 0.2504], ["H", 1.0, 0.3333, 0.2504], ["Zn", 0.6835, 0.6478, 0.8444], ["O", 0.7128, 0.7253, 0.8113], ["O", 0.1948, 0.3362, 0.9639], ["O", 0.5258, 0.0127, 0.6234], ["Zn", 0.5743, 0.5985, 0.8962], ["Zn", 0.9827, 0.3206, 0.6397], ["O", 0.459, 0.9583, 0.9601], ["O", 0.6343, 0.5052, 0.8695], ["Si", 0.3701, 0.9422, 0.8256], ["O", 0.0556, 0.4711, 0.9251], ["Si", 0.634, 0.8994, 0.89], ["O", 0.7921, 0.0077, 0.8993], ["Si", 0.5684, 0.3877, 0.9435], ["O", 0.5322, 0.2764, 0.7627], ["O", 0.9345, 0.8954, 0.7362], ["O", 0.6055, 0.2436, 0.8681], ["O", 0.9278, 0.1034, 0.775], ["O", 0.6888, 0.1929, 0.6646], ["O", 0.6944, 0.8231, 0.6198], ["O", 0.9899, 0.6736, 0.92], ["Si", 0.907, 0.4967, 0.7893], ["Zn", 0.7375, 0.4038, 0.8892], ["Si", 0.3103, 0.6408, 0.8087], ["Zn", 0.0574, 0.5855, 0.8431], ["Zn", 0.5958, 0.3654, 0.727], ["O", 0.4289, 0.7823, 0.7101], ["O", 0.4562, 0.3343, 0.6996], ["O", 0.1037, 0.2036, 0.9168], ["O", 0.3248, 0.1129, 0.9627], ["O", 0.1291, 0.8213, 0.7549], ["O", 0.6068, 0.3, 0.9644], ["O", 0.0206, 0.0481, 0.9633], ["O", 0.6291, 0.7836, 0.7657], ["O", 0.7129, 0.5809, 0.7189], ["O", 0.4038, 0.091, 0.6717], ["Zn", 0.1615, 0.6494, 0.6366], ["O", 0.941, 0.527, 0.7567], ["O", 0.3695, 0.503, 0.9036], ["Zn", 0.0858, 0.8327, 0.7941], ["O", 0.5118, 0.4842, 0.9607], ["Zn", 0.9693, 0.8259, 0.6383], ["O", 0.3739, 0.8049, 0.8167], ["O", 0.327, 0.6515, 0.6204], ["O", 0.4777, 0.3113, 0.8126], ["O", 0.1859, 0.0344, 0.7205], ["O", 0.8099, 0.1541, 0.6216], ["Si", 0.5052, 0.8395, 0.9501], ["O", 0.5727, 0.6851, 0.6679], ["O", 0.7658, 0.3592, 0.7086], ["Zn", 0.1577, 0.6578, 0.7512], ["O", 0.0678, 0.1842, 0.8215], ["Zn", 0.8909, 0.2109, 0.8884], ["O", 0.2815, 0.9783, 0.8039], ["O", 0.1544, 0.1675, 0.6666], ["O", 0.9274, 0.22, 0.9557], ["O", 0.6518, 0.8809, 0.9641], ["O", 0.259, 0.7598, 0.6683], ["Zn", 0.3557, 0.8586, 0.8899], ["O", 0.0081, 0.7528, 0.7053], ["O", 0.3026, 0.1812, 0.6206], ["Zn", 0.3194, 0.9385, 0.6489], ["O", 0.6726, 0.9552, 0.6614], ["Si", 0.6305, 0.1265, 0.8536], ["O", 0.4413, 0.614, 0.8068], ["O", 0.001, 0.6353, 0.8094], ["O", 0.7433, 0.1101, 0.7131], ["Zn", 0.1244, 0.403, 0.7011], ["O", 0.2084, 0.6653, 0.8915], ["Zn", 0.2384, 0.0236, 0.88], ["Si", 0.0646, 0.1939, 0.9486], ["Si", 0.7923, 0.2437, 0.6933], ["O", 0.6147, 0.7645, 0.8738], ["Si", 0.0467, 0.0938, 0.7938], ["O", 0.6647, 0.4768, 0.663], ["O", 0.5714, 0.5217, 0.7757], ["O", 0.8417, 0.8384, 0.666], ["Si", 0.9117, 0.3504, 0.9404], ["Zn", 0.9734, 0.2888, 0.8303], ["O", 0.0263, 0.0126, 0.6208], ["Zn", 0.4066, 0.5761, 0.6447], ["Zn", 0.9036, 0.9145, 0.8974], ["O", 0.8536, 0.696, 0.964], ["O", 0.5158, 0.8403, 0.9164], ["O", 0.0517, 0.9836, 0.8743], ["O", 0.0067, 0.4872, 0.6218], ["Zn", 0.5652, 0.5329, 0.6907], ["O", 0.3809, 0.6836, 0.9612], ["O", 0.3075, 0.2201, 0.8685], ["Zn", 0.4906, 0.3197, 0.8523], ["Zn", 0.9854, 0.2991, 0.7645], ["Si", 0.844, 0.6572, 0.9321], ["O", 0.2141, 0.5562, 0.8366], ["O", 0.5322, 0.0706, 0.8263], ["Zn", 0.2892, 0.1544, 0.6896], ["Si", 0.6686, 0.5011, 0.6304], ["Si", 0.0715, 0.8743, 0.7293], ["O", 0.1579, 0.5965, 0.714], ["O", 0.1466, 0.8259, 0.6243], ["Si", 0.67, 0.0755, 0.6414], ["O", 0.7936, 0.1791, 0.8505], ["O", 0.6578, 0.3596, 0.6179], ["Si", 0.3119, 0.975, 0.9486], ["Si", 0.0512, 0.5865, 0.9037], ["O", 0.0656, 0.3175, 0.8684], ["O", 0.3132, 0.9725, 0.9152], ["Zn", 0.829, 0.7657, 0.7038], ["O", 0.2865, 0.5379, 0.6784], ["Zn", 0.8858, 0.5572, 0.7188], ["O", 0.1884, 0.1603, 0.7749], ["O", 0.4675, 0.311, 0.9185], ["Zn", 0.2342, 0.4996, 0.8757], ["O", 0.7213, 0.4921, 0.927], ["O", 0.7842, 0.7375, 0.9134], ["O", 0.8937, 0.4258, 0.9674], ["O", 0.566, 0.9836, 0.8742], ["O", 0.2196, 0.5969, 0.7812], ["Zn", 0.5886, 0.943, 0.7081], ["Si", 0.1581, 0.1625, 0.6338], ["O", 0.5278, 0.5099, 0.6205], ["Zn", 0.3527, 0.1549, 0.7847], ["O", 0.7456, 0.4446, 0.7973], ["Si", 0.5858, 0.6652, 0.7889], ["Zn", 0.5516, 0.2743, 0.6671], ["O", 0.0817, 0.2949, 0.7332], ["Si", 0.5863, 0.3933, 0.7875], ["Zn", 0.1051, 0.1401, 0.7365], ["O", 0.9391, 0.3697, 0.7972], ["O", 0.2974, 0.9174, 0.8563], ["Zn", 0.1132, 0.1669, 0.8591], ["Zn", 0.3461, 0.5029, 0.9433], ["Zn", 0.8229, 0.8932, 0.7691], ["Si", 0.6975, 0.8229, 0.6529], ["O", 0.8143, 0.6433, 0.6201], ["O", 0.8028, 0.2846, 0.9151], ["O", 0.9467, 0.5182, 0.8767], ["O", 0.9482, 0.3113, 0.6793], ["O", 0.1305, 0.2887, 0.6211], ["O", 0.1877, 0.8356, 0.9626], ["Si", 0.2916, 0.6787, 0.6929], ["O", 0.9829, 0.9274, 0.7979], ["Zn", 0.2987, 0.2895, 0.905]]}, "structure_after_r2scan": {"lattice_angstrom": [[9.567, 5.524, 0.0], [-9.567, 5.524, 0.0], [0.0, 0.0, 48.126]], "sites_fractional": [["Ga", 0.9988, 0.4991, 0.5838], ["Ga", 0.1638, 0.8345, 0.5848], ["Ga", 0.0001, 0.0026, 0.5821], ["Ga", 0.1624, 0.3303, 0.5825], ["Ga", 0.3329, 0.666, 0.583], ["Ga", 0.3309, 0.1697, 0.5833], ["Ga", 0.4986, 0.4987, 0.5823], ["Ga", 0.6676, 0.8306, 0.583], ["Ga", 0.5024, 0.0013, 0.5844], ["Ga", 0.665, 0.3346, 0.581], ["Ga", 0.8308, 0.6641, 0.5811], ["Ga", 0.8295, 0.1648, 0.5826], ["N", 0.1657, 0.669, 0.5704], ["N", 0.3337, 0.0005, 0.5717], ["N", 0.1646, 0.1667, 0.5683], ["N", 0.3307, 0.497, 0.57], ["N", 0.5017, 0.8348, 0.5705], ["N", 0.4962, 0.332, 0.5687], ["N", 0.6648, 0.6652, 0.5685], ["N", 0.8323, 0.0002, 0.5698], ["N", 0.6648, 0.1668, 0.5695], ["N", 0.8354, 0.5002, 0.5687], ["N", 0.9982, 0.8336, 0.5701], ["N", 0.9965, 0.3314, 0.5699], ["Ga", 0.1663, 0.6672, 0.5297], ["Ga", 0.3335, 0.0, 0.5301], ["Ga", 0.1667, 0.167, 0.5286], ["Ga", 0.333, 0.4994, 0.5293], ["Ga", 0.5004, 0.8338, 0.5296], ["Ga", 0.499, 0.3331, 0.5288], ["Ga", 0.6663, 0.6665, 0.5286], ["Ga", 0.8333, 0.0001, 0.5292], ["Ga", 0.6662, 0.1664, 0.5291], ["Ga", 0.8343, 0.5001, 0.5287], ["Ga", 0.0003, 0.8335, 0.5293], ["Ga", 0.9996, 0.3333, 0.5293], ["N", 0.0, 0.5, 0.5157], ["N", 0.1667, 0.8333, 0.5157], ["N", 0.0, 0.0, 0.5157], ["N", 0.1667, 0.3333, 0.5157], ["N", 0.3333, 0.6667, 0.5157], ["N", 0.3333, 0.1667, 0.5157], ["N", 0.5, 0.5, 0.5157], ["N", 0.6667, 0.8333, 0.5157], ["N", 0.5, 0.0, 0.5157], ["N", 0.6667, 0.3333, 0.5157], ["N", 0.8333, 0.6667, 0.5157], ["N", 0.8333, 0.1667, 0.5157], ["Ga", 0.0, 0.5, 0.4751], ["Ga", 0.1667, 0.8333, 0.4751], ["Ga", 0.0, 0.0, 0.4751], ["Ga", 0.1667, 0.3333, 0.4751], ["Ga", 0.3333, 0.6667, 0.4751], ["Ga", 0.3333, 0.1667, 0.4751], ["Ga", 0.5, 0.5, 0.4751], ["Ga", 0.6667, 0.8333, 0.4751], ["Ga", 0.5, 0.0, 0.4751], ["Ga", 0.6667, 0.3333, 0.4751], ["Ga", 0.8333, 0.6667, 0.4751], ["Ga", 0.8333, 0.1667, 0.4751], ["N", 0.1667, 0.6667, 0.4618], ["N", 0.3333, 1.0, 0.4618], ["N", 0.1667, 0.1667, 0.4618], ["N", 0.3333, 0.5, 0.4618], ["N", 0.5, 0.8333, 0.4618], ["N", 0.5, 0.3333, 0.4618], ["N", 0.6667, 0.6667, 0.4618], ["N", 0.8333, 1.0, 0.4618], ["N", 0.6667, 0.1667, 0.4618], ["N", 0.8333, 0.5, 0.4618], ["N", 0.0, 0.8333, 0.4618], ["N", 1.0, 0.3333, 0.4618], ["Ga", 0.1667, 0.6667, 0.4211], ["Ga", 0.3333, 1.0, 0.4211], ["Ga", 0.1667, 0.1667, 0.4211], ["Ga", 0.3333, 0.5, 0.4211], ["Ga", 0.5, 0.8333, 0.4211], ["Ga", 0.5, 0.3333, 0.4211], ["Ga", 0.6667, 0.6667, 0.4211], ["Ga", 0.8333, 1.0, 0.4211], ["Ga", 0.6667, 0.1667, 0.4211], ["Ga", 0.8333, 0.5, 0.4211], ["Ga", 0.0, 0.8333, 0.4211], ["Ga", 1.0, 0.3333, 0.4211], ["N", 0.0, 0.5, 0.4078], ["N", 0.1667, 0.8333, 0.4078], ["N", 0.0, 0.0, 0.4078], ["N", 0.1667, 0.3333, 0.4078], ["N", 0.3333, 0.6667, 0.4078], ["N", 0.3333, 0.1667, 0.4078], ["N", 0.5, 0.5, 0.4078], ["N", 0.6667, 0.8333, 0.4078], ["N", 0.5, 0.0, 0.4078], ["N", 0.6667, 0.3333, 0.4078], ["N", 0.8333, 0.6667, 0.4078], ["N", 0.8333, 0.1667, 0.4078], ["Ga", 0.0, 0.5, 0.3671], ["Ga", 0.1667, 0.8333, 0.3671], ["Ga", 0.0, 0.0, 0.3671], ["Ga", 0.1667, 0.3333, 0.3671], ["Ga", 0.3333, 0.6667, 0.3671], ["Ga", 0.3333, 0.1667, 0.3671], ["Ga", 0.5, 0.5, 0.3671], ["Ga", 0.6667, 0.8333, 0.3671], ["Ga", 0.5, 0.0, 0.3671], ["Ga", 0.6667, 0.3333, 0.3671], ["Ga", 0.8333, 0.6667, 0.3671], ["Ga", 0.8333, 0.1667, 0.3671], ["N", 0.1667, 0.6667, 0.3538], ["N", 0.3333, 1.0, 0.3538], ["N", 0.1667, 0.1667, 0.3538], ["N", 0.3333, 0.5, 0.3538], ["N", 0.5, 0.8333, 0.3538], ["N", 0.5, 0.3333, 0.3538], ["N", 0.6667, 0.6667, 0.3538], ["N", 0.8333, 1.0, 0.3538], ["N", 0.6667, 0.1667, 0.3538], ["N", 0.8333, 0.5, 0.3538], ["N", 0.0, 0.8333, 0.3538], ["N", 1.0, 0.3333, 0.3538], ["H", 0.3333, 1.0, 0.3326], ["H", 0.1667, 0.1667, 0.3326], ["H", 0.3333, 0.5, 0.3326], ["H", 0.5, 0.8333, 0.3326], ["H", 0.6667, 0.6667, 0.3326], ["H", 0.6667, 0.1667, 0.3326], ["H", 0.8333, 0.5, 0.3326], ["H", 0.0, 0.8333, 0.3326], ["H", 1.0, 0.3333, 0.3326], ["Ga", 0.9888, 0.4931, 0.0003], ["Ga", 0.1662, 0.8315, 0.9998], ["Ga", 0.0055, 0.0027, 0.0001], ["Ga", 0.1743, 0.3346, 0.0024], ["Ga", 0.3347, 0.6671, 0.0006], ["Ga", 0.3358, 0.1617, 0.9993], ["Ga", 0.5053, 0.4981, 0.9997], ["Ga", 0.6676, 0.8375, 0.0003], ["Ga", 0.4991, 0.9995, 0.0008], ["Ga", 0.6692, 0.3353, 0.9991], ["Ga", 0.836, 0.6703, 0.0008], ["Ga", 0.8429, 0.1697, 0.9989], ["N", 0.1624, 0.6598, 0.0119], ["N", 0.3349, 0.9967, 0.0144], ["N", 0.1729, 0.1674, 0.0141], ["N", 0.34, 0.5036, 0.013], ["N", 0.4983, 0.8339, 0.0142], ["N", 0.4986, 0.3307, 0.0138], ["N", 0.667, 0.67, 0.0127], ["N", 0.8366, 0.0025, 0.0129], ["N", 0.6724, 0.1662, 0.0111], ["N", 0.8293, 0.502, 0.0147], ["N", 0.0036, 0.8367, 0.0135], ["N", 0.0045, 0.3337, 0.0135], ["Ga", 0.1658, 0.6657, 0.0534], ["Ga", 0.3334, 1.0, 0.0542], ["Ga", 0.168, 0.1662, 0.0541], ["Ga", 0.335, 0.5008, 0.054], ["Ga", 0.4997, 0.8336, 0.0543], ["Ga", 0.4992, 0.3326, 0.0538], ["Ga", 0.6665, 0.6669, 0.0536], ["Ga", 0.834, 0.0007, 0.0537], ["Ga", 0.6677, 0.1669, 0.0532], ["Ga", 0.8321, 0.5002, 0.0544], ["Ga", 0.0007, 0.8341, 0.0539], ["Ga", 0.0003, 0.3333, 0.0541], ["N", 0.0, 0.5, 0.0673], ["N", 0.1667, 0.8333, 0.0673], ["N", 0.0, 0.0, 0.0673], ["N", 0.1667, 0.3333, 0.0673], ["N", 0.3333, 0.6667, 0.0673], ["N", 0.3333, 0.1667, 0.0673], ["N", 0.5, 0.5, 0.0673], ["N", 0.6667, 0.8333, 0.0673], ["N", 0.5, 0.0, 0.0673], ["N", 0.6667, 0.3333, 0.0673], ["N", 0.8333, 0.6667, 0.0673], ["N", 0.8333, 0.1667, 0.0673], ["Ga", 0.0, 0.5, 0.1079], ["Ga", 0.1667, 0.8333, 0.1079], ["Ga", 0.0, 0.0, 0.1079], ["Ga", 0.1667, 0.3333, 0.1079], ["Ga", 0.3333, 0.6667, 0.1079], ["Ga", 0.3333, 0.1667, 0.1079], ["Ga", 0.5, 0.5, 0.1079], ["Ga", 0.6667, 0.8333, 0.1079], ["Ga", 0.5, 0.0, 0.1079], ["Ga", 0.6667, 0.3333, 0.1079], ["Ga", 0.8333, 0.6667, 0.1079], ["Ga", 0.8333, 0.1667, 0.1079], ["N", 0.1667, 0.6667, 0.1212], ["N", 0.3333, 1.0, 0.1212], ["N", 0.1667, 0.1667, 0.1212], ["N", 0.3333, 0.5, 0.1212], ["N", 0.5, 0.8333, 0.1212], ["N", 0.5, 0.3333, 0.1212], ["N", 0.6667, 0.6667, 0.1212], ["N", 0.8333, 1.0, 0.1212], ["N", 0.6667, 0.1667, 0.1212], ["N", 0.8333, 0.5, 0.1212], ["N", 0.0, 0.8333, 0.1212], ["N", 1.0, 0.3333, 0.1212], ["Ga", 0.1667, 0.6667, 0.1619], ["Ga", 0.3333, 1.0, 0.1619], ["Ga", 0.1667, 0.1667, 0.1619], ["Ga", 0.3333, 0.5, 0.1619], ["Ga", 0.5, 0.8333, 0.1619], ["Ga", 0.5, 0.3333, 0.1619], ["Ga", 0.6667, 0.6667, 0.1619], ["Ga", 0.8333, 1.0, 0.1619], ["Ga", 0.6667, 0.1667, 0.1619], ["Ga", 0.8333, 0.5, 0.1619], ["Ga", 0.0, 0.8333, 0.1619], ["Ga", 1.0, 0.3333, 0.1619], ["N", 0.0, 0.5, 0.1752], ["N", 0.1667, 0.8333, 0.1752], ["N", 0.0, 0.0, 0.1752], ["N", 0.1667, 0.3333, 0.1752], ["N", 0.3333, 0.6667, 0.1752], ["N", 0.3333, 0.1667, 0.1752], ["N", 0.5, 0.5, 0.1752], ["N", 0.6667, 0.8333, 0.1752], ["N", 0.5, 0.0, 0.1752], ["N", 0.6667, 0.3333, 0.1752], ["N", 0.8333, 0.6667, 0.1752], ["N", 0.8333, 0.1667, 0.1752], ["Ga", 0.0, 0.5, 0.2159], ["Ga", 0.1667, 0.8333, 0.2159], ["Ga", 0.0, 0.0, 0.2159], ["Ga", 0.1667, 0.3333, 0.2159], ["Ga", 0.3333, 0.6667, 0.2159], ["Ga", 0.3333, 0.1667, 0.2159], ["Ga", 0.5, 0.5, 0.2159], ["Ga", 0.6667, 0.8333, 0.2159], ["Ga", 0.5, 0.0, 0.2159], ["Ga", 0.6667, 0.3333, 0.2159], ["Ga", 0.8333, 0.6667, 0.2159], ["Ga", 0.8333, 0.1667, 0.2159], ["N", 0.1667, 0.6667, 0.2292], ["N", 0.3333, 1.0, 0.2292], ["N", 0.1667, 0.1667, 0.2292], ["N", 0.3333, 0.5, 0.2292], ["N", 0.5, 0.8333, 0.2292], ["N", 0.5, 0.3333, 0.2292], ["N", 0.6667, 0.6667, 0.2292], ["N", 0.8333, 1.0, 0.2292], ["N", 0.6667, 0.1667, 0.2292], ["N", 0.8333, 0.5, 0.2292], ["N", 0.0, 0.8333, 0.2292], ["N", 1.0, 0.3333, 0.2292], ["H", 0.3333, 1.0, 0.2504], ["H", 0.1667, 0.1667, 0.2504], ["H", 0.3333, 0.5, 0.2504], ["H", 0.5, 0.8333, 0.2504], ["H", 0.6667, 0.6667, 0.2504], ["H", 0.6667, 0.1667, 0.2504], ["H", 0.8333, 0.5, 0.2504], ["H", 0.0, 0.8333, 0.2504], ["H", 1.0, 0.3333, 0.2504], ["Zn", 0.6779, 0.6517, 0.8457], ["O", 0.7106, 0.7431, 0.814], ["O", 0.189, 0.3338, 0.9635], ["O", 0.5279, 0.019, 0.6234], ["Zn", 0.5659, 0.5919, 0.8969], ["Zn", 0.9852, 0.324, 0.6401], ["O", 0.4543, 0.9553, 0.96], ["O", 0.6298, 0.5042, 0.8698], ["Si", 0.3552, 0.938, 0.8246], ["O", 0.0471, 0.4672, 0.9253], ["Si", 0.6262, 0.8942, 0.8905], ["O", 0.7839, 0.0036, 0.8997], ["Si", 0.5634, 0.3859, 0.9432], ["O", 0.5387, 0.2954, 0.7642], ["O", 0.9295, 0.9005, 0.7369], ["O", 0.5979, 0.238, 0.8675], ["O", 0.9453, 0.1348, 0.7735], ["O", 0.6907, 0.2003, 0.6648], ["O", 0.695, 0.8274, 0.62], ["O", 0.9835, 0.6708, 0.9197], ["Si", 0.9074, 0.5108, 0.7911], ["Zn", 0.7319, 0.4027, 0.8878], ["Si", 0.2976, 0.6363, 0.8073], ["Zn", 0.062, 0.6024, 0.8438], ["Zn", 0.6007, 0.3762, 0.728], ["O", 0.4277, 0.7957, 0.7101], ["O", 0.4592, 0.341, 0.7003], ["O", 0.0954, 0.1968, 0.9167], ["O", 0.3214, 0.111, 0.9625], ["O", 0.1291, 0.8328, 0.756], ["O", 0.6022, 0.2985, 0.9641], ["O", 0.0171, 0.0456, 0.9634], ["O", 0.6334, 0.8054, 0.7674], ["O", 0.7147, 0.5882, 0.719], ["O", 0.4036, 0.0971, 0.672], ["Zn", 0.1599, 0.6531, 0.6371], ["O", 0.9404, 0.5372, 0.7583], ["O", 0.3603, 0.4978, 0.9034], ["Zn", 0.0806, 0.8483, 0.7947], ["O", 0.5074, 0.4828, 0.9605], ["Zn", 0.9687, 0.8294, 0.6386], ["O", 0.3376, 0.7995, 0.8099], ["O", 0.326, 0.6563, 0.6203], ["O", 0.4802, 0.329, 0.8135], ["O", 0.1832, 0.047, 0.7218], ["O", 0.8108, 0.1595, 0.6217], ["Si", 0.5003, 0.8362, 0.9503], ["O", 0.5739, 0.6911, 0.6682], ["O", 0.7691, 0.3687, 0.7086], ["Zn", 0.1545, 0.6686, 0.7525], ["O", 0.0713, 0.2013, 0.8217], ["Zn", 0.8813, 0.2062, 0.8885], ["O", 0.2751, 0.9967, 0.8059], ["O", 0.1555, 0.1692, 0.6665], ["O", 0.9215, 0.2157, 0.9557], ["O", 0.6473, 0.878, 0.9641], ["O", 0.2549, 0.7681, 0.6683], ["Zn", 0.3483, 0.8533, 0.8898], ["O", 0.0103, 0.7648, 0.7063], ["O", 0.3025, 0.1829, 0.6203], ["Zn", 0.316, 0.9458, 0.6492], ["O", 0.6735, 0.9612, 0.6613], ["Si", 0.6201, 0.1177, 0.8537], ["O", 0.4399, 0.6305, 0.8062], ["O", 0.0064, 0.6535, 0.81], ["O", 0.7466, 0.1174, 0.7127], ["Zn", 0.1252, 0.4165, 0.7016], ["O", 0.1998, 0.6603, 0.8912], ["Zn", 0.2287, 0.0156, 0.8785], ["Si", 0.0591, 0.1903, 0.9485], ["Si", 0.7951, 0.2525, 0.6935], ["O", 0.6062, 0.7587, 0.8745], ["Si", 0.053, 0.1141, 0.7936], ["O", 0.6676, 0.4825, 0.6632], ["O", 0.5786, 0.5432, 0.777], ["O", 0.8426, 0.8439, 0.6662], ["Si", 0.9041, 0.3458, 0.9405], ["Zn", 0.9624, 0.2909, 0.8314], ["O", 0.0269, 0.0156, 0.6207], ["Zn", 0.4074, 0.5878, 0.6455], ["Zn", 0.8984, 0.9134, 0.8979], ["O", 0.8488, 0.6915, 0.964], ["O", 0.508, 0.8334, 0.9168], ["O", 0.0424, 0.9792, 0.8736], ["O", 0.0088, 0.4898, 0.6217], ["Zn", 0.5682, 0.5391, 0.6908], ["O", 0.3762, 0.6804, 0.9613], ["O", 0.2991, 0.2133, 0.8684], ["Zn", 0.4838, 0.3188, 0.853], ["Zn", 0.0401, 0.3563, 0.7685], ["Si", 0.8379, 0.6545, 0.932], ["O", 0.2125, 0.5623, 0.8366], ["O", 0.521, 0.0557, 0.8266], ["Zn", 0.2904, 0.1612, 0.6906], ["Si", 0.6694, 0.505, 0.6306], ["Si", 0.0698, 0.886, 0.7304], ["O", 0.1568, 0.6106, 0.7149], ["O", 0.1462, 0.8301, 0.624], ["Si", 0.6712, 0.0821, 0.6416], ["O", 0.7831, 0.1691, 0.8507], ["O", 0.6596, 0.3647, 0.6178], ["Si", 0.3078, 0.9731, 0.9482], ["Si", 0.0427, 0.5816, 0.9036], ["O", 0.0568, 0.3156, 0.8692], ["O", 0.3076, 0.9693, 0.9148], ["Zn", 0.8293, 0.7745, 0.7045], ["O", 0.2848, 0.5511, 0.6786], ["Zn", 0.889, 0.5673, 0.7199], ["O", 0.1982, 0.1797, 0.776], ["O", 0.4611, 0.311, 0.9183], ["Zn", 0.2256, 0.4963, 0.8753], ["O", 0.7155, 0.4896, 0.9267], ["O", 0.7783, 0.736, 0.9138], ["O", 0.8871, 0.4197, 0.9678], ["O", 0.5559, 0.9766, 0.8748], ["O", 0.2037, 0.5702, 0.7797], ["Zn", 0.5884, 0.9543, 0.7084], ["Si", 0.159, 0.1649, 0.6338], ["O", 0.5286, 0.514, 0.6207], ["Zn", 0.3596, 0.1723, 0.7862], ["O", 0.748, 0.4638, 0.7995], ["Si", 0.5906, 0.6857, 0.7903], ["Zn", 0.5534, 0.2805, 0.6687], ["O", 0.1067, 0.3258, 0.7347], ["Si", 0.5904, 0.4131, 0.7888], ["Zn", 0.116, 0.1641, 0.7379], ["O", 0.9404, 0.3869, 0.8003], ["O", 0.2828, 0.9011, 0.8555], ["Zn", 0.1043, 0.1643, 0.8587], ["Zn", 0.3402, 0.5003, 0.9429], ["Zn", 0.8264, 0.9235, 0.7684], ["Si", 0.6987, 0.8292, 0.6532], ["O", 0.8154, 0.6471, 0.62], ["O", 0.7942, 0.2796, 0.9155], ["O", 0.9399, 0.5151, 0.8764], ["O", 0.9511, 0.3194, 0.6795], ["O", 0.1311, 0.2908, 0.621], ["O", 0.1834, 0.8343, 0.9623], ["Si", 0.2889, 0.6907, 0.6935], ["O", 0.9814, 0.9466, 0.7974], ["Zn", 0.2899, 0.2837, 0.9047]]}, "definitions": "The barrier for holes is the channel's valence edge less the insulator's, and that for electrons is the insulator's conduction edge less the channel's. By our own rule, the glass's valence edge passes over one filled level for every 20 anions, which in oxides usually puts it 0.2 to 0.7 eV under the highest, and with nitrogen can put it further. Its conduction edge passes over up to as many empty levels that are spread over fewer than ten atoms.", "run_times": ["r²SCAN and HSE06 on the channel's crystal (4 atoms): 11 s on 16 vCPUs (Intel Xeon).", "melt, quench and vibrations of the glass with PET-MAD, 6 runs (127 atoms): 2,845 to 3,026 s each on 4 vCPUs (AMD EPYC).", "r²SCAN relaxation of the glass in the DFT code, 6 runs (127 atoms): 466 to 552 s each on 16 vCPUs (AMD EPYC, Intel Xeon).", "levels of the glass in the DFT code, once with HSE06 and twice with dielectric-dependent PBE0, 6 runs (127 atoms): 373 to 699 s each on 16 vCPUs (AMD EPYC).", "melt and quench of the insulator on the channel with PET-MAD, 10 runs (309 atoms): 1,038 to 3,419 s each on 16 vCPUs (AMD EPYC, Intel Xeon).", "r²SCAN relaxation of the stack in the DFT code, 10 runs (399 atoms): 291 to 876 s each on 16 vCPUs (AMD EPYC, Intel Xeon)."]}